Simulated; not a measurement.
{"formula": "NaNdFeWO6", "space_group": "P2_1", "property": "spontaneous polarisation and its reversal", "method": {"name": "r²SCAN+U (U = 2.5 eV on Fe and 3 eV on W), by the Berry phase along a path from a relaxed non-polar structure, at 0 K", "program": "Our DFT code, with our own scripts for that structure, the path, the branch and the barrier", "known_error": "In our tests on 22 ferroelectric phases, the polarisation at 0 K was typically 28% from the one measured at finite temperature and usually too high, by half or more in all five with barriers under 5 meV per atom. At worst it was 6.6 times the measured one in SrBi₂Ta₂O₉ and 3.5 times in Sn₂P₂S₆, or 1.9 and 2.3 times other published values, which we took up only after seeing those misses. No measurement tests the barrier or the field."}, "notes": ["The polarisation is the change from the reference, a non-polar structure halfway to the reversed crystal, on the one branch that the Berry phase follows over 7 points of a path from there to the crystal, which are interpolated and not relaxed. It is the charge that this route carries, and one that moves other atoms, or turns whole molecules, can give another size or the opposite sign.", "The reference is the top of the path. Another route could be easier.", "The tests that give the known error had no compound of Nd.", "The values leave out spin–orbit coupling.", "The remaining notes are on the crystal's structure and ground state.", "Nd is calculated as trivalent, with its 4f electrons held in the core, so their moment and levels are left out. Its PAW file is pslibrary's, regenerated with an added f projector that was set by agreement with VASP.", "The ground state's band edges weren't searched for again with spin–orbit coupling, so its gap with that may be too wide. VASP's runs for spin–orbit coupling didn't start from the ground state's filling of the orbitals, and with a U they may have ended in others.", "In our tests on oxides, the gap in r²SCAN with a U missed measured ones by 0.5 eV on average, and was about as often too wide as too narrow.", "With spin–orbit coupling a gap in r²SCAN+U is usually too narrow, so it needn't be nearer the real one than the gap without.", "The ground state's values with spin–orbit coupling are our DFT code's without it, plus the changes that VASP finds in r²SCAN+U, since our DFT code can't add it with our PAW files that hold 4f electrons in the core.", "r²SCAN+U can choose the wrong magnetic order, or give one to a crystal that really has none."], "caution": "Some of these results are doubtful; see the notes after them.", "values": {"spontaneous_polarisation_μC_per_cm2": 16.0, "switching_barrier_upper_bound_meV_per_atom": 15.2, "polar_well_depth_upper_bound_meV_per_atom": null, "ideal_switching_field_upper_bound_MV_per_cm": null, "its_components_along_the_axes_μC_per_cm2": {"b": 16.0}, "quanta_between_branches_μC_per_cm2": {"b": 37.3}, "shifts_along_the_polarisation_Å": {"Na": -0.16, "Nd": 0.32, "Fe": 0.06, "W": 0.03, "O1": -0.32, "O2": -0.21, "O3": -0.1, "O4": 0.18, "O5": 0.21, "O6": 0.25}, "reference_band_gap_eV": 1.8, "reference_energy_above_the_crystal_meV_per_atom": null, "reference_structure": {"space_group": "P2_1/m", "cell": {"a": 5.601, "b": 5.546, "c": 7.778, "beta": 90.61}, "sites": [["Na", "2e", 0.23, 0.25, 0.4983], ["Nd", "2e", 0.2574, 0.25, 0.9942], ["Fe", "2e", 0.7492, 0.25, 0.7459], ["W", "2e", 0.7491, 0.25, 0.2678], ["O", "2e", 0.652, 0.25, 0.491], ["O", "2e", 0.8395, 0.25, 0.0051], ["O", "4f", 0.0255, 0.5054, 0.7134], ["O", "4f", 0.4894, 0.5141, 0.8119]]}}, "structure": {"cell": {"a": 5.519, "b": 5.634, "c": 7.791, "beta": 89.96}, "sites": [["Na", "2a", 0.2443, 0, 0.5005], ["Nd", "2a", 0.2613, 0.0851, 0.0003], ["Fe", "2a", 0.2495, 0.5385, 0.254], ["W", "2a", 0.2453, 0.5333, 0.7325], ["O", "2a", 0.0355, 0.215, 0.2804], ["O", "2a", 0.0741, 0.2455, 0.7169], ["O", "2a", 0.1616, 0.5104, 0.9974], ["O", "2a", 0.3342, 0.56, 0.5079], ["O", "2a", 0.4448, 0.8009, 0.8063], ["O", "2a", 0.4781, 0.8355, 0.1939]], "relaxed_in": "r²SCAN+U (U = 2.5 eV on Fe and 3 eV on W)", "starting_structure": "a calculated one from the Materials Project"}, "ground_state": {"method": "r²SCAN+U", "program": "our DFT code", "energy_above_hull_meV_per_atom": 0, "magnetic_order_without_4f_moments": "antiferromagnetic"}, "notes_on_the_results": {"notes": ["Relaxed with its symmetry held, the reference came out 15.2 meV per atom above the crystal. It is given with its own axes, origin and order of sites.", "The shifts of the crystal's sites run from the reference to the crystal, and are measured from the mean of the O atoms. The largest shift in any direction is 0.47 Å, of O.", "The ideal field, which is too unsure to be given as a value, came out as 19.5 MV/cm, from the path's steepest slope of the energy against the polarisation, with the whole crystal turning over at once. Real crystals switch at far lower fields, by moving the walls between domains, if they don't break down first.", "The path has a gap at every point that was calculated.", "With a U this crystal's electrons have several states, which weren't searched again in the reference. That could therefore lie lower, so its energy, the well's depth and the field aren't given as values. Where a reference slides back into the crystal, it is relaxed again from a symmetric filling of the orbitals, which can leave it tens of meV per atom too high.", "The remaining notes are on the crystal's structure and ground state.", "The lowest calculated mixture of competing phases rests on the fitted energy of Fe, with which that metal's compounds are usually off by 0.1 eV for each of its atoms, and seldom by over 0.3. Alloys and other metal-rich compounds of Fe are left out in r²SCAN+U, and one of them might lower the mixture."]}, "run_times": {"this_property": ["Our DFT code, r²SCAN+U relaxation (40 atoms, 16 k-points, spin-polarised, 7 steps): 77 s on 16 vCPUs (AMD EPYC).", "Our DFT code, r²SCAN+U single point (40 atoms, 80 k-points, spin-polarised): 68 s on 16 vCPUs (AMD EPYC).", "Our DFT code, r²SCAN+U single point with band energies, 3 runs (40 atoms, 80 k-points, spin-polarised): from 89 s (bands at 27 k-points) to 2.3 min (bands at 62 k-points) on 16 vCPUs (AMD EPYC), summing to 6.1 min.", "Our DFT code, r²SCAN+U single point with Berry-phase polarisation, 7 runs (40 atoms, 45 k-points, spin-polarised): 4.5 to 11 min each on 16 vCPUs, summing to 47 min.", "Together these used 15 vCPU-hours."]}}